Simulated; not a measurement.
{"formula": "GaF2", "space_group": "C2/c", "property": "infrared spectrum", "method": {"name": "r²SCAN, from the harmonic vibrations at Γ and the Born charges", "program": "dft", "known_error": "In our tests of r²SCAN on 200 measured infrared and Raman lines of 41 crystals, half of the frequencies were within 1.6% and nine in ten within 7%, soft ones worst, but no intensity was compared with a measurement."}, "notes": ["By symmetry, the optical modes are 7Ag + 8Bg, seen in Raman spectra alone; and 9Au + 9Bu, seen in infrared spectra alone.", "Only a few kinds of bond are examined in naming a mode's motion, so it may also stretch others.", "The lines are at their harmonic, transverse frequencies. Stability away from Γ wasn't calculated. Intensities are areas, averaged over directions and for a mole of the formula as it's written. A relative one has the largest as 100, and is null where symmetry forbids the line. Brackets give the direction of the field that is absorbed. Only the main shares of the kinetic energy are given.", "The remaining notes are on the crystal's structure and ground state.", "The gap of a halide in r²SCAN is typically 25 to 35% too narrow, by our tests."], "caution": "Some of these results are doubtful; see the notes after them.", "structure": {"cell": {"a": 12.691, "b": 4.897, "c": 5.381, "beta": 106.69}, "sites": [["Ga", "4c", 0.25, 0.25, 0], ["Ga", "4e", 0, 0.2469, 0.25], ["F", "8f", 0.1085, 0.1079, 0.9306], ["F", "8f", 0.2063, 0.4526, 0.681]], "relaxed_in": "r²SCAN", "starting_structure": "a calculated one from the Alexandria database"}, "values": {"infrared_active_lines": 18, "strongest_line_cm-1": 492, "its_intensity_km_per_mol": 155, "total_intensity_km_per_mol": 916, "highest_polar_longitudinal_frequency_cm-1": 581, "lines": [{"frequency_cm-1": 32, "symmetry": "Bu (⊥ b)", "relative_intensity": 20, "raman_active": false, "kinetic_energy": "Ga 81%, F 19%"}, {"frequency_cm-1": 43, "symmetry": "Bg", "relative_intensity": null, "raman_active": true, "kinetic_energy": "Ga 97%"}, {"frequency_cm-1": 85, "symmetry": "Au (∥ b)", "relative_intensity": 17, "raman_active": false, "kinetic_energy": "Ga 80%, F 20%"}, {"frequency_cm-1": 90, "symmetry": "Ag", "relative_intensity": null, "raman_active": true, "kinetic_energy": "F 92%"}, {"frequency_cm-1": 95, "symmetry": "Bg", "relative_intensity": null, "raman_active": true, "kinetic_energy": "Ga 97%"}, {"frequency_cm-1": 110, "symmetry": "Bu (⊥ b)", "relative_intensity": 46, "raman_active": false, "kinetic_energy": "Ga 67%, F 33%"}, {"frequency_cm-1": 118, "symmetry": "Ag", "relative_intensity": null, "raman_active": true, "kinetic_energy": "Ga 72%, F 28%"}, {"frequency_cm-1": 156, "symmetry": "Bg", "relative_intensity": null, "raman_active": true, "kinetic_energy": "F 94%"}, {"frequency_cm-1": 159, "symmetry": "Au (∥ b)", "relative_intensity": 0, "raman_active": false, "kinetic_energy": "F 51%, Ga 49%"}, {"frequency_cm-1": 161, "symmetry": "Ag", "relative_intensity": null, "raman_active": true, "kinetic_energy": "F 81%, Ga 19%"}, {"frequency_cm-1": 167, "symmetry": "Bu (⊥ b)", "relative_intensity": 40, "raman_active": false, "kinetic_energy": "F 83%, Ga 17%"}, {"frequency_cm-1": 178, "symmetry": "Bu (⊥ b)", "relative_intensity": 5, "raman_active": false, "kinetic_energy": "F 79%, Ga 21%"}, {"frequency_cm-1": 179, "symmetry": "Bg", "relative_intensity": null, "raman_active": true, "kinetic_energy": "F 100%"}, {"frequency_cm-1": 196, "symmetry": "Au (∥ b)", "relative_intensity": 0, "raman_active": false, "kinetic_energy": "F 78%, Ga 22%"}, {"frequency_cm-1": 202, "symmetry": "Ag", "relative_intensity": null, "raman_active": true, "kinetic_energy": "F 99%"}, {"frequency_cm-1": 204, "symmetry": "Au (∥ b)", "relative_intensity": 90, "raman_active": false, "kinetic_energy": "F 61%, Ga 39%"}, {"frequency_cm-1": 214, "symmetry": "Au (∥ b)", "relative_intensity": 14, "raman_active": false, "kinetic_energy": "F 69%, Ga 31%"}, {"frequency_cm-1": 227, "symmetry": "Bu (⊥ b)", "relative_intensity": 53, "raman_active": false, "kinetic_energy": "F 76%, Ga 24%"}, {"frequency_cm-1": 270, "symmetry": "Bu (⊥ b)", "relative_intensity": 2, "raman_active": false, "kinetic_energy": "Ga 65%, F 35%"}, {"frequency_cm-1": 277, "symmetry": "Bg", "relative_intensity": null, "raman_active": true, "kinetic_energy": "F 100%"}, {"frequency_cm-1": 284, "symmetry": "Au (∥ b)", "relative_intensity": 0, "raman_active": false, "kinetic_energy": "F 92%"}, {"frequency_cm-1": 292, "symmetry": "Ag", "relative_intensity": null, "raman_active": true, "kinetic_energy": "F 100%"}, {"frequency_cm-1": 312, "symmetry": "Bg", "relative_intensity": null, "raman_active": true, "kinetic_energy": "F 100%"}, {"frequency_cm-1": 345, "symmetry": "Bg", "relative_intensity": null, "raman_active": true, "kinetic_energy": "F 100%", "motion": "stretches Ga–F"}, {"frequency_cm-1": 351, "symmetry": "Au (∥ b)", "relative_intensity": 6, "raman_active": false, "kinetic_energy": "Ga 70%, F 30%", "motion": "stretches Ga–F"}, {"frequency_cm-1": 362, "symmetry": "Bu (⊥ b)", "relative_intensity": 58, "raman_active": false, "kinetic_energy": "Ga 60%, F 40%", "motion": "stretches Ga–F"}, {"frequency_cm-1": 392, "symmetry": "Ag", "relative_intensity": null, "raman_active": true, "kinetic_energy": "F 100%", "motion": "stretches Ga–F"}, {"frequency_cm-1": 478, "symmetry": "Ag", "relative_intensity": null, "raman_active": true, "kinetic_energy": "F 100%", "motion": "stretches Ga–F"}, {"frequency_cm-1": 492, "symmetry": "Bu (⊥ b)", "relative_intensity": 100, "raman_active": false, "kinetic_energy": "F 73%, Ga 27%", "motion": "stretches Ga–F"}, {"frequency_cm-1": 495, "symmetry": "Au (∥ b)", "relative_intensity": 59, "raman_active": false, "kinetic_energy": "F 73%, Ga 27%", "motion": "stretches Ga–F"}, {"frequency_cm-1": 506, "symmetry": "Bu (⊥ b)", "relative_intensity": 58, "raman_active": false, "kinetic_energy": "F 90%", "motion": "stretches Ga–F"}, {"frequency_cm-1": 513, "symmetry": "Au (∥ b)", "relative_intensity": 21, "raman_active": false, "kinetic_energy": "F 90%", "motion": "stretches Ga–F"}, {"frequency_cm-1": 599, "symmetry": "Bg", "relative_intensity": null, "raman_active": true, "kinetic_energy": "F 100%", "motion": "stretches Ga–F"}]}, "ground_state": {"method": "r²SCAN", "program": "dft", "energy_above_hull_meV_per_atom": 96, "magnetic_order": "none"}, "notes_on_the_results": {"notes": ["The second strongest line, at 204 cm⁻¹, is 90% as strong as the strongest, so a small error could make them change places.", "The Born charges, as means over directions and each element's atoms, are 2.62 for Ga and −1.31 for F. A line's dipole needn't follow from the mean Born charges, since their principal values run from 1.58 to 3.63 for Ga and from −2.07 to −0.71 for F."]}, "run_times": {"this_property": ["r²SCAN DFPT Γ-point phonons, permittivity and Born charges with their ground state (12 atoms, 60 k-points, further k-points of its own for the field's response): 37 s on 16 vCPUs (Intel Xeon)."]}}